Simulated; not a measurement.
{"formula": "C30H28B2N2O4", "space_group": "P-1", "property": "effective masses", "method": {"name": "r²SCAN+rVV10 without spin–orbit coupling or phonons, as the bare bands' conductivity masses, averaged over each edge's carriers at 300 K", "program": "The DFT code and BoltzTraP2 26.3.1"}, "notes": ["A carrier's mass is the harmonic mean over directions.", "The distance to the next band is the least at one k-point, among the states within 0.1 eV of the edge.", "Values are capped at 50 mₑ. A heavier mass is only rough, and the interpolation's noise can make it far too light.", "Coordinates of k are in the reciprocal axes of the conventional cell.", "The remaining notes are on the crystal's structure and ground state.", "In a crystal of molecules, the gap in r²SCAN+rVV10 was typically 35 to 45% narrower than by G₀W₀ in our tests."], "structure": {"cell": {"a": 7.577, "b": 9.02, "c": 10.26, "alpha": 112.48, "beta": 98.6, "gamma": 109.09}, "sites": [["C", "2i", 0.0143, 0.3146, 0.3127], ["C", "2i", 0.0479, 0.852, 0.8068], ["C", "2i", 0.0674, 0.0545, 0.187], ["C", "2i", 0.1622, 0.8684, 0.4368], ["C", "2i", 0.1923, 0.3868, 0.4236], ["C", "2i", 0.2087, 0.677, 0.2244], ["C", "2i", 0.2287, 0.4544, 0.0029], ["C", "2i", 0.2448, 0.122, 0.2985], ["C", "2i", 0.2686, 0.631, 0.0952], ["C", "2i", 0.2766, 0.4097, 0.8731], ["C", "2i", 0.3046, 0.2902, 0.4166], ["C", "2i", 0.3219, 0.9809, 0.5867], ["C", "2i", 0.3579, 0.7647, 0.0557], ["C", "2i", 0.3685, 0.5434, 0.836], ["C", "2i", 0.4092, 0.7185, 0.9248], ["H", "2i", 0.018, 0.9254, 0.0926], ["H", "2i", 0.0768, 0.6134, 0.6812], ["H", "2i", 0.0676, 0.9352, 0.4269], ["H", "2i", 0.0726, 0.7407, 0.4288], ["H", "2i", 0.129, 0.5719, 0.2492], ["H", "2i", 0.1862, 0.9092, 0.8941], ["H", "2i", 0.1607, 0.3553, 0.0371], ["H", "2i", 0.2438, 0.5187, 0.5149], ["H", "2i", 0.2479, 0.2738, 0.8026], ["H", "2i", 0.2489, 0.9944, 0.6725], ["H", "2i", 0.4106, 0.5097, 0.7356], ["H", "2i", 0.4043, 0.1127, 0.5982], ["H", "2i", 0.4425, 0.3462, 0.5039], ["H", "2i", 0.4788, 0.821, 0.8947], ["B", "2i", 0.3658, 0.0036, 0.2899], ["O", "2i", 0.387, 0.9298, 0.1376], ["O", "2i", 0.4454, 0.8957, 0.5974], ["N", "2i", 0.2405, 0.8378, 0.3118]], "relaxed_in": "r²SCAN+rVV10", "starting_structure": "a measured one from the Crystallography Open Database"}, "values": {"electron_mass_mₑ": 6.5, "electron_masses_by_direction_mₑ": {"at 18° from [1−1−1]": 3.2, "at 7° from [111]": 8.5, "at 7° from [01−1]": 30}, "electron_density_of_states_mass_mₑ": 7.7, "effective_density_of_conduction_states_at_300_K_per_cm3": 5.4e+20, "conduction_bottom_at": "near k = (0.11, −0.5, 0.23)", "distance_to_the_next_conduction_band_eV": 0.22, "hole_mass_mₑ": 10, "hole_masses_by_direction_mₑ": {"at 7° from [011]": 4.5, "at 5° from [01−1]": 17, "at 6° from the normal to the bc plane": "over 50"}, "hole_density_of_states_mass_mₑ": 9.3, "effective_density_of_valence_states_at_300_K_per_cm3": 7.1e+20, "valence_top_at": "zone-boundary point k = (0.5, −0.5, 0.5)", "distance_to_the_next_valence_band_eV": 0.02}, "ground_state": {"method": "r²SCAN+rVV10", "program": "dft", "energy_above_hull_meV_per_atom": 200, "magnetic_order": "none"}, "notes_on_the_results": {"notes": ["Holes, whose edge lies at the zone-boundary point k = (0.5, −0.5, 0.5): 4.53 mₑ at 7° from [011], 17.3 at 5° from [01−1] and 74 at 6° from the normal to the bc plane, with a harmonic mean of 10.3. Their density-of-states mass, with all bands and valleys, is 9.28 mₑ. At the edge's own wavevector, the next band lies 0.25 eV lower. Among the states within 0.1 eV of the edge, that vertical distance falls to about 0.02 eV."], "on_the_method": {"known_error": "We have no test on crystals of molecules or on bands as narrow as its electrons' and holes', whose masses depend strongly on the functional, and whose real carriers often hop as small polarons."}}, "run_times": {"this_property": ["r²SCAN+rVV10 single point with band energies, 6 runs (66 atoms, 18 k-points): from 16 s (bands at 1 k-point) to 1.8 min (bands at 320 k-points) on 16 vCPUs (Intel Xeon), summing to 5.7 min.", "BoltzTraP2, band interpolation and Boltzmann transport (66 atoms, 5 bands, 372 irreducible k-points): 5 s on 4 vCPUs (Intel Xeon).", "Together these used 91 vCPU-minutes."]}}